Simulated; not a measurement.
{"formula": "GaSbS3", "space_group": "Pnma", "property": "relaxed structure and formation energy", "method": {"name": "r²SCAN+rVV10", "program": "dft", "known_error": "On layered crystals in our tests, it missed measured formation enthalpies by 0.08 eV per atom and volumes by 1.9% on average. Its competing phases and elements may have used one too. Put on one zero, their energies agreed within 0.13 meV per atom in nine of ten, but about one magnetic run in fifty ended in another state."}, "notes": ["A learned potential took the relaxation's first steps, and DFT finished it. No distortion of lower symmetry was looked for, except any that an order of spins or orbitals brings, so the crystal may be unstable against one.", "The values with spin–orbit coupling rest on a further run, with no atom moved. All the others leave it out.", "The hull is built from a list of measured and predicted phases of these elements, in the same method. Most of those were relaxed by a learned potential and then loosely by DFT, which in a few left the potential's cell as it was.", "A label such as S1 counts that element's sites, in the structure's order.", "Our list of phases has no other structure of this formula, so none was compared.", "The gap in r²SCAN+rVV10 is typically 20 to 30% too narrow, by our tests."], "structure": {"cell": {"a": 9.093, "b": 3.841, "c": 13.016}, "sites": [["Ga", "4c", 0.0933, 0.25, 0.0738], ["Sb", "4c", 0.0237, 0.25, 0.6284], ["S", "4c", 0.0529, 0.25, 0.8974], ["S", "4c", 0.148, 0.25, 0.462], ["S", "4c", 0.277, 0.25, 0.1863]], "relaxed_in": "r²SCAN+rVV10", "before_relaxation": {"source": "a guess, made by putting other elements into another crystal's structure, and relaxing or resizing it with learned potentials", "space_group": "Pnma", "cell": {"a": 9.293, "b": 3.862, "c": 13.388}, "sites": [["Ga", "4c", 0.0887, 0.25, 0.0729], ["Sb", "4c", 0.0334, 0.25, 0.6223], ["S", "4c", 0.0541, 0.25, 0.8998], ["S", "4c", 0.1445, 0.25, 0.4571], ["S", "4c", 0.2735, 0.25, 0.1783]]}}, "values": {"formation_energy_eV_per_atom": -0.534, "energy_above_hull_meV_per_atom": 33, "cohesive_energy_eV_per_atom": 3.55, "band_gap_eV": 1.65, "gap_is_direct": false, "least_direct_gap_eV": 1.81, "density_g_per_cm3": 4.2, "volume_Å3_per_atom": 22.73, "magnetic_order": "none", "formation_energy_with_spin_orbit_eV_per_atom": -0.529, "band_gap_with_spin_orbit_eV": 1.63, "least_direct_gap_with_spin_orbit_eV": 1.79, "dimensions_of_bonding": 2, "is_polar": false, "nearest_neighbours_Å": {"Ga–S": 2.22, "Sb–S": 2.44}, "neighbours": {"Ga": "4 S (1 at 2.22, 1 at 2.33 and 2 at 2.37 Å) [GaS₄, with angles of 94, 109 and 140°]", "Sb": "5 S (1 at 2.44, 2 at 2.74 and 2 at 2.75 Å)", "S1": "3 Ga (1 at 2.33 and 2 at 2.37 Å)", "S2": "3 Sb (1 at 2.44 and 2 at 2.74 Å)", "S3": "1 Ga at 2.22 Å and 2 Sb at 2.75 Å"}, "shortest_distances_of_other_pairs_Å": {"Ga–Ga": 3.2, "Sb–Sb": 3.84}, "lowest_mixture_of_other_formulas": [{"formula": "Ga2S3", "space_group": "Cc", "share_of_atoms": 0.5, "formation_energy_eV_per_atom": -0.816, "structure_is_from": "the Materials Project"}, {"formula": "Sb2S3", "space_group": "Pnma", "share_of_atoms": 0.5, "formation_energy_eV_per_atom": -0.319, "structure_is_from": "the Materials Project"}], "energy_above_that_mixture_meV_per_atom": 33}, "notes_on_the_results": {"notes": ["Through its 4 S, Ga shares edges with 2 Ga, and corners with 2 Ga (Ga–S–Ga 109°) and 2 Sb. Through its 5 S, Sb shares edges with 4 Sb, and corners with 2 Ga.", "The strongest bonds, judged by their lengths, form layers, and the shortest contact between those is Sb–S at 3.51 Å.", "The formation energy is relative to α-Ga, rhombohedral Sb and orthorhombic S₈.", "No moments survive from a start with parallel spins.", "The band gap is indirect, from a point near k = (0, 0.12, 0) to Γ. At their nearest, the two edges' k-points lie 0.20 Å⁻¹ apart. The least direct gap lies at a point near k = (0, 0.08, 0). Here k is in the reciprocal axes of the conventional cell."]}, "run_times": {"relaxation_and_ground_state": ["The learned potential PET-MAD, first guess at the structure, which DFT may not use (20 atoms): 15 s on 4 vCPUs (AMD EPYC).", "r²SCAN+rVV10 single point, 2 runs (20 atoms): 9 s (16 k-points) and 19 s (20 k-points, spin-polarised) on 4 vCPUs (AMD EPYC).", "r²SCAN+rVV10 relaxation, 2 runs (20 atoms): 9 s (84 k-points, 2 steps) and 17 s (20 k-points, 10 steps) on 16 vCPUs (AMD EPYC).", "r²SCAN+rVV10 single point with band energies, 3 runs (20 atoms, 20 k-points): from 8 s (bands at 12 k-points) to 14 s (bands at 67 k-points) on 16 vCPUs (AMD EPYC), summing to 30 s.", "r²SCAN+rVV10+SOC single point with band energies (20 atoms, 16 k-points, bands at 15 k-points): 18 s on 16 vCPUs (AMD EPYC).", "Together these used 23 vCPU-minutes."]}}